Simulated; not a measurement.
{"formula": "ZrTiBi4", "space_group": "I422", "property": "optical response and colour of a metal", "method": {"name": "r²SCAN+rVV10", "program": "dft", "known_error": "In our tests on 21 metals, its reflectance near 633 nm missed the measured one by 4 percentage points in the median, but by 19 to 28 in copper, TiN and AuAl₂, and in an earlier test by 38 in VN."}, "notes": ["The spectrum is that of independent particles, without local fields or spin–orbit coupling. The free electrons' damping isn't calculated, but taken as 0.1 eV. The transitions between bands are smeared by 0.1 eV, and their lifetimes, which would smooth peaks and dips, are left out.", "A reflectance is a flat surface's at normal incidence, and the colour is that of its mirror reflection in daylight. They and ε are means over polarisations. The film is free-standing and has that mean ε, and the sunlight is AM1.5G. The sphere is far smaller than the wavelength, and a value for a range is a mean over photon energy.", "The lowest plasmon is taken as the first energy at which ε₁ rises through zero with an ε₂ under 2, or under 5 if that zero is sharp. The strongest peak of energy loss can lie far higher. Over 8 eV ε₁ often grazes zero, so the plasmon can be many eV wide, and another zero could have counted. Its energy hasn't been tested against measurement."], "structure": {"cell": {"a": 7.056, "c": 6.063}, "sites": [["Zr", "2a", 0, 0, 0], ["Ti", "2b", 0, 0, 0.5], ["Bi", "8j", 0.346, 0.846, 0.25]], "relaxed_in": "r²SCAN+rVV10", "starting_structure": "a calculated one from the Open Quantum Materials Database"}, "values": {"unscreened_plasma_energy_of_free_electrons_eV": 2.1, "least_unscreened_plasma_energy_over_polarisations_eV": 1.78, "polarisation_of_plasmon_and_onset": "along c", "lowest_plasmon_eV": 16.69, "interband_onset_eV": null, "reflectance_percent": {"450 nm": 58, "550 nm": 58, "633 nm": 58, "650 nm": 58}, "permittivity_at_633_nm": {"ε1": 9.1, "ε2": 32}, "interband_ε2": {"0.5 eV": 56, "0.75 eV": 43, "1 eV": 40, "1.25 eV": 37, "1.5 eV": 31, "2 eV": 31, "3 eV": 26, "5 eV": 9.6}, "colour_CIELAB": {"L*": 81, "a*": 0, "b*": -1, "C*": 1}, "sunlight_absorbed_by_an_opaque_piece_percent": 41, "daylight_through_a_10_nm_film_percent": 14, "width_of_hyperbolic_range_eV": 0.0, "absorption_of_a_small_sphere_in_water_um2_per_um3": {"400 to 700 nm": 8.8, "700 to 1350 nm": 3.2}, "mean_interband_ε2_from_800_to_2500_nm": 41}, "ground_state": {"method": "r²SCAN+rVV10", "program": "dft", "energy_above_hull_meV_per_atom": 17, "magnetic_order": "none"}, "notes_on_the_results": {"notes": ["The free electrons' plasma energy is 2.10 eV (1.8 across c and 2.6 along c). The plasmon is given for light polarised along c, where the crystal conducts best. That polarisation's ε₁ first rises through zero at 0.27 eV, but with an ε₂ of 96 that is too damped to count as a plasmon. The lowest zero that is sharp, or has little loss, is the plasmon at 16.69 eV.", "Up to 8 eV, the mean ε₂ of the transitions between bands has a local peak of 61 at 0.6 eV. For light polarised along c, the ε₂ of the transitions between bands is already over 1 at 0.3 eV, the lowest energy that is looked at, so no onset is given. A clear window, in which it stays under 1 just above the plasmon, is looked for only where the plasmon lies under 5 eV.", "At 633 nm, depending on the polarisation, it reflects 57% across c and 59% along c, a contrast of 2 points.", "The absorption of a small sphere of it in water has no strong, clear peak between 0.5 and 5 eV, but rises to 50 μm² per μm³ by 5 eV. The sphere's plasmon needs ε₁ near −3.5 and a small ε₂.", "From 2.60 eV to 2.93 eV, ε₁ is negative for one polarisation and positive for another, and that is the widest of several such stretches. But to count as hyperbolic it has to be larger in size than ε₂ in both, and no such range is 0.05 eV wide. Within that stretch it comes nearest at 2.84 eV, where ε is 1.3 + 27i across c and −3.8 + 22i along c.", "The remaining notes are on the crystal's structure and ground state.", "Spin–orbit coupling takes the ground state's density of states at the Fermi level from 0.32 to 0.49 per eV per atom."]}, "run_times": {"this_property": ["r²SCAN+rVV10 single point with independent-particle optics (6 atoms, 360 k-points, 96 bands, k·p interpolation between the k-points): 66 s on 4 vCPUs (AMD EPYC)."]}}